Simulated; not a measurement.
{"material": "amorphous SiO₂/largely crystalline HfO₂ with an oxide layer of 75% P and 25% In", "family": "dipole layers between amorphous silica and largely crystalline hafnia", "design": {"dopant": "P", "codopant": "In", "share": 25}, "added_cations_1e14_per_cm2": {"In": 1.81, "P": 5.44}, "method": "Learned potentials made this structure. NEP89 quenched the two films, and PET-MAD relaxed them, and then, with every mass set to 25 u, melted the middle of the stack at 5000 K, held it at 3200 K for 4.5 ps, cooled it to 1400 K in 9 ps and then to 100 K, and relaxed it. r²SCAN at 500 eV (PAW, Γ point, dipole correction) then relaxed it for up to 12 steps, towards 0.12 eV/Å. Atoms tagged 0 stayed where the potentials put them, and those tagged 2 moved as one body. The undoped stacks' and crystalline oxides' values were calculated beforehand in the DFT code, with the same PAW files. A threshold shift is the vacuum step of a blank, which is the same stack with a layer of HfO₂, less this stack's. In trials with P alone, no chain of bonds joined the silica to the hafnia in 3 of 16 cells. The shift of such a cell is that of two separate faces with the oxide between them, and not of a bonded gate stack.", "check_against_measurements": "This method missed its check: for six elements, differences between mean shifts were 0.32 V off, where 0.25 was allowed and predicting no change gives 0.44. That supports a large change's direction, and not its size. The other quantities are unchecked. No measured shift was compared for In. No measured shift was compared for P.", "limits": "There is no silicon channel, gate metal or fixed charge, and the layer was put at the interface by hand. The potentials have no explicit long-range electrostatics. PET-MAD's energies favour large dipoles more than r²SCAN's do, so it probably exaggerates differences between layers. The slab's free faces can set its gap. The melt's height is fixed by an assumed volume for each oxide, which the added thickness mostly repeats.", "note": "This is one small glass. Its step scatters from glass to glass by 0.6 to 1.2 V, depending on the layer, so only the mean of many is a prediction. A state's shares are as the DFT code divides it among the atoms, and another division would give other shares.", "zero_of_the_shifts": "The blank only adds HfO₂ to HfO₂, which should shift nothing, yet its vacuum step lies 0.26 ± 0.05 V from that of the stack with no layer, for an unknown cause. So the zero of these shifts is unsure by about that much, and those from the blank were mostly more negative than the measured ones.", "threshold_shift_of_all_cells_V": {"mean": -0.354, "standard_error": 0.098, "cells": 124, "mean_from_the_stack_with_no_layer": -0.081}, "r2SCAN": {"vacuum_step_hafnia_less_silica_eV": -0.415, "slab_gap_eV": 3.102, "highest_filled_state_shares": {"O": 0.94, "Si": 0.0, "Hf": 0.06, "In": 0.0, "P": 0.0}, "lowest_empty_state_shares": {"O": 0.51, "Si": 0.05, "Hf": 0.0, "In": 0.43, "P": 0.02}, "threshold_shift_V": -0.039, "largest_force_left_eV_per_angstrom": 0.086, "dopants": {"In": {"effective_coordination_number": 4.04, "oxygen_bond_angstrom": 2.076, "share_of_its_oxygens_on_Si": 0.67, "share_of_its_oxygens_on_Hf": 0.0}, "P": {"effective_coordination_number": 3.88, "oxygen_bond_angstrom": 1.535, "share_of_its_oxygens_on_Si": 0.09, "share_of_its_oxygens_on_Hf": 0.59}}, "Si_O_Si_bridges": 46, "oxygens_on_one_Si": 5, "O_O_bonds": 0}, "structure_from_the_learned_potentials": {"cell_angstrom": [10.5, 10.5, 30.0], "elements": "O O Si Si Si O O O Si O O Si O O Si O Si O Si Si O O O O O Si O Si O O O O Si O Si Si O O Si O O O O Si O O O O O O Si O O Si O O O O O O Si O Si O Si Si O O O Si Si O O O O O O O Hf O O Hf O Hf O Hf Hf O Hf O Hf Hf O O Hf O O O Hf O O O O O O Hf O O Hf O O Hf O O Hf O Hf O Hf O Hf Hf Hf O Hf O Hf O O O Hf O O O O O O O O O Hf O O Hf O In O O O O O O O P O P P P O P P O O O In O O O O O", "tags": "11100011100110011011101000011110000000100010011110101111001111101011100022111121112122111221121122212221122111211111211112212211121212112211111211111111111111111111111111", "positions_angstrom": [[4.949, 10.33, 10.887], [9.741, 0.208, 10.681], [0.88, 6.162, 11.038], [5.177, 0.056, 6.769], [10.236, 8.836, 7.155], [8.065, 0.122, 8.468], [3.35, 3.098, 12.053], [1.937, 0.42, 10.436], [7.257, 2.504, 11.409], [1.141, 4.42, 7.549], [4.697, 5.555, 5.589], [1.861, 3.26, 11.46], [8.265, 1.671, 12.322], [2.021, 5.082, 5.184], [1.091, 3.98, 5.982], [1.526, 7.409, 11.851], [5.008, 9.297, 12.081], [6.965, 6.523, 6.732], [8.911, 9.786, 9.589], [4.935, 5.284, 9.321], [1.167, 6.269, 9.448], [5.476, 10.496, 8.332], [8.014, 6.747, 9.13], [4.266, 1.364, 6.37], [8.49, 2.088, 6.74], [3.159, 6.142, 5.714], [2.283, 10.496, 5.399], [5.368, 0.833, 9.703], [1.362, 4.751, 11.731], [1.762, 2.886, 9.882], [5.546, 6.776, 9.547], [9.384, 10.019, 6.359], [2.674, 8.983, 5.912], [4.204, 9.258, 6.49], [2.622, 1.268, 6.382], [8.585, 3.684, 6.396], [8.774, 4.814, 7.576], [2.877, 6.382, 7.302], [2.52, 1.526, 9.403], [6.706, 0.15, 6.163], [2.934, 7.616, 5.03], [1.292, 8.655, 6.744], [0.955, 9.926, 12.555], [8.154, 0.487, 6.89], [1.854, 2.555, 5.804], [7.783, 8.837, 10.342], [3.326, 5.013, 9.29], [6.011, 9.947, 13.249], [5.301, 4.374, 10.594], [9.471, 7.399, 6.962], [4.8, 3.9, 12.06], [7.084, 4.106, 5.805], [7.338, 6.212, 11.553], [0.646, 0.509, 11.41], [6.661, 1.69, 10.132], [5.712, 7.916, 11.68], [10.009, 3.853, 5.549], [5.543, 4.683, 7.952], [3.515, 9.021, 12.658], [9.791, 6.066, 11.142], [8.578, 5.146, 11.656], [4.719, 5.118, 13.089], [1.937, 8.653, 12.813], [2.164, 1.002, 7.942], [6.948, 7.334, 10.301], [2.068, 5.464, 8.365], [0.757, 2.102, 12.113], [4.092, 1.818, 9.528], [6.006, 2.872, 12.412], [8.352, 6.4, 7.595], [6.032, 5.204, 6.479], [10.206, 9.215, 8.736], [9.311, 3.23, 23.325], [1.805, 10.09, 22.706], [4.918, 4.003, 20.041], [9.752, 10.113, 19.094], [9.642, 1.708, 15.137], [9.877, 6.519, 19.388], [3.248, 8.491, 23.155], [10.14, 4.91, 21.304], [7.491, 3.14, 19.066], [8.752, 8.215, 19.642], [9.89, 8.574, 24.97], [5.864, 3.581, 22.248], [1.836, 1.496, 24.631], [3.017, 1.454, 22.968], [6.277, 9.764, 17.391], [4.978, 5.615, 22.172], [8.626, 1.382, 19.377], [4.065, 3.272, 23.121], [8.623, 1.311, 23.12], [0.703, 10.366, 20.968], [2.795, 8.164, 21.202], [6.747, 4.646, 23.865], [6.056, 10.365, 21.929], [7.633, 4.285, 21.43], [9.702, 6.924, 23.084], [7.149, 7.637, 24.896], [5.873, 6.51, 23.944], [2.161, 6.781, 19.098], [9.816, 10.065, 22.83], [1.441, 3.446, 22.831], [1.917, 8.542, 24.785], [6.756, 2.077, 23.148], [7.612, 7.982, 13.62], [0.562, 6.817, 24.545], [1.659, 6.706, 22.846], [7.808, 0.913, 21.117], [5.97, 7.248, 20.989], [2.371, 4.937, 20.996], [1.828, 4.921, 24.854], [0.903, 10.229, 17.592], [5.188, 9.115, 20.334], [8.123, 3.808, 10.844], [5.6, 2.276, 19.314], [7.584, 8.785, 21.22], [8.656, 5.134, 23.086], [1.866, 9.857, 19.335], [0.98, 3.29, 20.836], [3.435, 7.196, 15.462], [0.998, 6.716, 20.748], [2.96, 5.067, 23.146], [0.448, 3.279, 24.525], [0.58, 3.806, 16.6], [8.318, 8.434, 23.491], [9.832, 1.314, 24.813], [3.528, 8.499, 19.309], [0.261, 1.666, 18.0], [10.134, 1.675, 20.909], [7.316, 10.227, 23.489], [3.484, 5.146, 19.15], [9.852, 5.104, 24.866], [0.027, 8.46, 20.885], [5.333, 8.282, 22.708], [7.37, 6.722, 22.517], [4.58, 6.704, 19.66], [3.878, 6.657, 24.206], [4.244, 10.415, 23.393], [6.76, 0.664, 18.826], [7.384, 6.508, 19.721], [8.567, 4.903, 19.803], [5.137, 1.585, 21.134], [4.152, 5.556, 17.237], [0.624, 10.164, 24.419], [1.629, 8.369, 14.376], [9.466, 2.802, 13.46], [5.776, 6.464, 15.504], [6.495, 9.088, 15.514], [1.859, 8.566, 16.853], [8.848, 4.698, 13.194], [8.299, 10.294, 14.28], [4.19, 2.266, 17.871], [2.139, 1.582, 21.144], [8.972, 0.419, 15.597], [4.836, 7.987, 17.373], [0.612, 3.198, 17.916], [3.919, 0.902, 17.173], [1.868, 7.537, 15.683], [1.875, 3.503, 18.839], [7.09, 9.286, 14.162], [4.624, 6.769, 16.426], [4.967, 0.638, 16.127], [10.043, 9.947, 16.078], [1.02, 6.366, 15.81], [6.122, 6.512, 13.378], [7.679, 8.63, 18.073], [2.455, 0.802, 16.769], [10.026, 3.614, 19.018], [4.262, 10.311, 18.268], [7.915, 0.643, 16.648]]}, "structure_after_r2SCAN": {"cell_angstrom": [10.5, 10.5, 30.0], "elements": "O O Si Si Si O O O Si O O Si O O Si O Si O Si Si O O O O O Si O Si O O O O Si O Si Si O O Si O O O O Si O O O O O O Si O O Si O O O O O O Si O Si O Si Si O O O Si Si O O O O O O O Hf O O Hf O Hf O Hf Hf O Hf O Hf Hf O O Hf O O O Hf O O O O O O Hf O O Hf O O Hf O O Hf O Hf O Hf O Hf Hf Hf O Hf O Hf O O O Hf O O O O O O O O O Hf O O Hf O In O O O O O O O P O P P P O P P O O O In O O O O O", "tags": "11100011100110011011101000011110000000100010011110101111001111101011100022111121112122111221121122212221122111211111211112212211121212112211111211111111111111111111111111", "positions_angstrom": [[4.954, 10.301, 10.899], [9.725, 0.178, 10.698], [0.871, 6.136, 11.051], [5.177, 0.056, 6.769], [10.236, 8.836, 7.155], [8.065, 0.122, 8.468], [3.331, 3.056, 12.046], [1.917, 0.399, 10.428], [7.241, 2.481, 11.415], [1.141, 4.42, 7.549], [4.697, 5.555, 5.589], [1.842, 3.227, 11.463], [8.244, 1.65, 12.336], [2.021, 5.082, 5.184], [1.091, 3.98, 5.982], [1.511, 7.378, 11.876], [5.016, 9.254, 12.084], [6.965, 6.523, 6.732], [8.9, 9.772, 9.589], [4.927, 5.27, 9.321], [1.173, 6.256, 9.462], [5.476, 10.496, 8.332], [8.008, 6.738, 9.125], [4.266, 1.364, 6.37], [8.49, 2.088, 6.74], [3.159, 6.142, 5.714], [2.283, 10.496, 5.399], [5.357, 0.81, 9.716], [1.352, 4.722, 11.731], [1.746, 2.87, 9.881], [5.532, 6.763, 9.529], [9.384, 10.019, 6.359], [2.674, 8.983, 5.912], [4.204, 9.258, 6.49], [2.622, 1.268, 6.382], [8.585, 3.684, 6.396], [8.774, 4.814, 7.576], [2.877, 6.382, 7.302], [2.508, 1.512, 9.411], [6.706, 0.15, 6.163], [2.934, 7.616, 5.03], [1.292, 8.655, 6.744], [0.968, 9.899, 12.555], [8.154, 0.487, 6.89], [1.854, 2.555, 5.804], [7.767, 8.822, 10.327], [3.321, 4.993, 9.275], [6.036, 9.861, 13.262], [5.282, 4.34, 10.581], [9.471, 7.399, 6.962], [4.773, 3.866, 12.047], [7.084, 4.106, 5.805], [7.318, 6.172, 11.521], [0.636, 0.478, 11.414], [6.65, 1.664, 10.14], [5.715, 7.878, 11.658], [10.009, 3.853, 5.549], [5.543, 4.683, 7.952], [3.522, 8.971, 12.655], [9.781, 6.03, 11.145], [8.558, 5.117, 11.641], [4.671, 5.1, 13.055], [1.94, 8.624, 12.83], [2.164, 1.002, 7.942], [6.932, 7.316, 10.296], [2.068, 5.464, 8.365], [0.738, 2.072, 12.107], [4.079, 1.791, 9.55], [5.988, 2.855, 12.41], [8.352, 6.4, 7.595], [6.032, 5.204, 6.479], [10.206, 9.215, 8.736], [9.333, 3.16, 23.382], [1.827, 10.021, 22.763], [4.937, 3.93, 20.052], [9.752, 10.045, 19.15], [9.631, 1.633, 15.093], [9.897, 6.457, 19.451], [3.269, 8.421, 23.212], [10.154, 4.847, 21.369], [7.526, 3.07, 19.125], [8.764, 8.143, 19.694], [9.911, 8.505, 25.027], [5.892, 3.499, 22.311], [1.858, 1.426, 24.688], [3.038, 1.385, 23.025], [6.302, 9.691, 17.398], [4.993, 5.548, 22.22], [8.648, 1.313, 19.451], [4.087, 3.203, 23.178], [8.644, 1.242, 23.178], [0.726, 10.298, 21.034], [2.813, 8.107, 21.258], [6.768, 4.577, 23.923], [6.078, 10.294, 21.989], [7.653, 4.214, 21.485], [9.724, 6.855, 23.141], [7.17, 7.568, 24.953], [5.895, 6.441, 24.002], [2.174, 6.728, 19.152], [9.838, 9.996, 22.887], [1.462, 3.377, 22.889], [1.938, 8.473, 24.842], [6.78, 2.004, 23.211], [7.615, 7.874, 13.601], [0.584, 6.747, 24.602], [1.681, 6.637, 22.903], [7.824, 0.829, 21.173], [5.978, 7.176, 21.049], [2.389, 4.874, 21.036], [1.85, 4.852, 24.911], [0.899, 10.186, 17.649], [5.208, 9.052, 20.381], [8.115, 3.773, 10.833], [5.628, 2.205, 19.337], [7.605, 8.715, 21.274], [8.677, 5.065, 23.143], [1.87, 9.794, 19.381], [1.007, 3.227, 20.893], [3.383, 7.11, 15.499], [1.009, 6.652, 20.804], [2.981, 4.998, 23.203], [0.469, 3.209, 24.583], [0.6, 3.73, 16.652], [8.34, 8.364, 23.548], [9.853, 1.244, 24.87], [3.543, 8.442, 19.368], [0.223, 1.614, 18.066], [10.156, 1.616, 20.974], [7.337, 10.158, 23.546], [3.506, 5.084, 19.202], [9.874, 5.035, 24.923], [0.041, 8.397, 20.942], [5.354, 8.213, 22.765], [7.387, 6.657, 22.576], [4.598, 6.644, 19.701], [3.899, 6.588, 24.263], [4.265, 10.345, 23.45], [6.808, 0.606, 18.823], [7.41, 6.445, 19.795], [8.578, 4.833, 19.858], [5.186, 1.526, 21.172], [4.142, 5.493, 17.275], [0.645, 10.094, 24.476], [1.653, 8.364, 14.397], [9.451, 2.785, 13.461], [5.72, 6.383, 15.495], [6.546, 8.987, 15.522], [1.864, 8.543, 16.882], [8.782, 4.673, 13.19], [8.356, 10.158, 14.247], [4.277, 2.201, 17.84], [2.161, 1.52, 21.202], [8.972, 0.347, 15.568], [4.832, 7.921, 17.375], [0.631, 3.137, 17.974], [3.933, 0.826, 17.2], [1.835, 7.522, 15.711], [1.915, 3.397, 18.88], [7.12, 9.181, 14.161], [4.591, 6.698, 16.444], [4.909, 0.49, 16.109], [10.052, 9.923, 16.112], [0.922, 6.403, 15.83], [6.112, 6.439, 13.377], [7.682, 8.568, 18.121], [2.446, 0.774, 16.867], [10.081, 3.596, 19.085], [4.282, 10.266, 18.322], [7.866, 0.571, 16.564]]}, "run_times": ["melt and quench of 2 cells with the learned potential PET-MAD, 64 runs (170 atoms): 2,141 to 4,055 s each on 4 vCPUs (AMD EPYC, Intel Xeon).", "r²SCAN relaxation, 128 runs (170 atoms): 120 to 1,456 s each on 16 vCPUs (AMD EPYC, Intel Xeon).", "HSE06 single point, 4 runs (170 atoms): 403 to 1,291 s each on 16 vCPUs (AMD EPYC, Intel Xeon)."]}